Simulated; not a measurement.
{"formula": "Y3P2Te", "space_group": "P-3m1", "property": "optical response and colour of a metal", "method": {"name": "r²SCAN", "program": "dft", "known_error": "In our tests on 21 metals, its reflectance near 633 nm missed the measured one by 4 percentage points in the median, but by 19 to 28 in copper, TiN and AuAl₂, and in an earlier test by 38 in VN."}, "notes": ["The spectrum is that of independent particles, without local fields or spin–orbit coupling. The free electrons' damping isn't calculated, but taken as 0.1 eV. The transitions between bands are smeared by 0.1 eV, and their lifetimes, which would smooth peaks and dips, are left out.", "A reflectance is a flat surface's at normal incidence, and the colour is that of its mirror reflection in daylight. They and ε are means over polarisations. The film is free-standing and has that mean ε, and the sunlight is AM1.5G. The sphere is far smaller than the wavelength, and a value for a range is a mean over photon energy. The dip is the lowest clear local minimum from 390 to 750 nm, and its place is only rough.", "The lowest plasmon is taken as the first energy at which ε₁ rises through zero with an ε₂ under 2, or under 5 if that zero is sharp. The strongest peak of energy loss can lie far higher. Over 8 eV ε₁ often grazes zero, so the plasmon can be many eV wide, and another zero could have counted. Its energy hasn't been tested against measurement."], "caution": "The crystal's structure or ground state is in some doubt; see the notes after the results.", "values": {"unscreened_plasma_energy_of_free_electrons_eV": 3.38, "least_unscreened_plasma_energy_over_polarisations_eV": 1.71, "polarisation_of_plasmon_and_onset": "across c", "lowest_plasmon_eV": 16.3, "interband_onset_eV": 0.68, "reflectance_percent": {"450 nm": 32, "550 nm": 25, "633 nm": 24, "650 nm": 23}, "permittivity_at_633_nm": {"ε1": 6.4, "ε2": 4.1}, "dip_in_reflectance": {"wavelength_nm": 740, "reflectance_percent": 22}, "interband_ε2": {"0.5 eV": 0.24, "0.75 eV": 1.5, "1 eV": 15, "1.25 eV": 9.5, "1.5 eV": 5.0, "2 eV": 4.1, "3 eV": 8.4, "5 eV": 8.9}, "colour_CIELAB": {"L*": 57, "a*": 3, "b*": -9, "C*": 9}, "sunlight_absorbed_by_an_opaque_piece_percent": 64, "daylight_through_a_10_nm_film_percent": 60, "width_of_hyperbolic_range_eV": 0.49, "absorption_of_a_small_sphere_in_water_um2_per_um3": {"400 to 700 nm": 8.4, "700 to 1350 nm": 13}, "mean_interband_ε2_from_800_to_2500_nm": 7.1}, "structure": {"cell": {"a": 4.094, "c": 10.291}, "sites": [["Y", "1a", 0, 0, 0], ["Y", "2d", "1/3", "2/3", 0.2987], ["P", "2d", "1/3", "2/3", 0.8419], ["Te", "1b", 0, 0, 0.5]], "relaxed_in": "r²SCAN", "starting_structure": "a calculated one from the Open Quantum Materials Database"}, "ground_state": {"method": "r²SCAN", "program": "dft", "energy_above_hull_meV_per_atom": 11, "magnetic_order": "none"}, "notes_on_the_results": {"notes": ["The free electrons' plasma energy is 3.38 eV (4.0 across c and 1.7 along c). The plasmon is given for light polarised across c, where the crystal conducts best. That polarisation's ε₁ first rises through zero at 1.36 eV, but with an ε₂ of 3.1 that is too damped to count as a plasmon. With such a loss a zero counts only if its width is under a fifth of its energy, and this one's width is 0.38 eV. The lowest zero that is sharp, or has little loss, is the plasmon at 16.30 eV.", "Up to 8 eV, the mean ε₂ of the transitions between bands has local peaks of 18 at 1.1 eV and 10 at 3.7 eV. For light polarised across c, the ε₂ of the transitions between bands first reaches 1 at 0.68 eV. A clear window, in which it stays under 1 just above the plasmon, is looked for only where the plasmon lies under 5 eV.", "At 633 nm, depending on the polarisation, it reflects 25% across c and 22% along c, a contrast of 3 points.", "Between 0.5 and 5 eV, a small sphere of it in water absorbs with its most prominent peak at 1.27 eV, where its cross-section for each volume is 21 μm² per μm³ and ε is −1.7 + 3.9i for the polarisation that absorbs most. By 5 eV that cross-section has risen further, to 40. The sphere's plasmon needs ε₁ near −3.5 and a small ε₂.", "From 0.41 eV to 0.90 eV the crystal is hyperbolic: ε₁ is negative for one polarisation and positive for another, and in both larger in size than ε₂. The loss matters least at 0.55 eV, where ε is −38 + 9.7i across c and 14 + 1.8i along c. Its lower end is set by the positive ε₁, and just beyond it ε is 3.9 + 4.3i along c. Its upper end is set by the negative ε₁, and just beyond it ε is −5.3 + 5.6i across c.", "The remaining notes are on the crystal's structure and ground state.", "The crystal lies 11 meV per atom above another structure of this formula, one built by analogy with a form of Sc₃P₂Te, in space group P6_3/mmc."]}, "run_times": {"this_property": ["r²SCAN single point with independent-particle optics (6 atoms, 540 k-points, 57 empty bands): 9.7 min on 4 vCPUs (AMD EPYC)."]}}